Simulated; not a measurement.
{"material": "amorphous Ti₄₁W₂₄Nb₁₉Zn₁₆ oxide", "family": "optical oxide films and glasses", "design": {"base": "Ti", "second": "Zn", "second_percent": 16, "third": "Nb", "third_percent": 19, "fourth": "W", "fourth_percent": 24}, "nominal_atomic_percent": {"Nb": 5.98, "O": 68.5, "Ti": 12.91, "W": 7.56, "Zn": 5.04}, "method": "The learned potential PET-MAD-S 1.6 cooled 6 melts of about 101 atoms (starting temperature 2800 to 3300 K) at 61 to 72 K/ps, with its pressure corrected to DFT's, to 45% of their starting temperature, and then to 300 K in a few ps. r²SCAN+rVV10 then relaxed each glass's atoms and volume at 0 K. Springs kept the hot anions from pairing. So fast a quench leaves more disorder than a real glass has, and the composition may really crystallise or unmix. VASP then calculated the cells in r²SCAN+rVV10 at one k-point, without spin. A cell counts as relaxed if no force is over 0.15 eV/Å. A learned potential proposes how the ions follow a strain or a field, and directions in which it slides are pinned. That can leave one cell's modulus a fifth too high. The moduli are Voigt's averages, an upper bound. Neighbours are counted within 1.32 times the cation's usual distance to its three nearest anions, and their means are over the cations. The mean bond length averages each kind of bond's median. The formation energy is from the elements' crystals and molecules, whose runs had their own cutoff and k-meshes, with no correction. The electrons' responses are plain r²SCAN's. The spectrum is of independent electrons on a finer mesh, with the empty bands raised by HSE06's shift. Tauc's line is fitted where α is 30,000 to 200,000 per cm, and no gap is given where it ends well below the cells' lowest transitions. The index is at 633 nm, from ε∞ in a finite field, with that spectrum's dispersion.", "check_against_measurements": {"summary": "Against measurements on dense films and bulk glasses of oxides and oxynitrides, this method's mean error, and its root-mean-square error in a change, were: density 1% low and 5% (45 cases); Young's modulus 18% low and 21% (29 cases); index 1% high and 3% (34 cases); dielectric constant κ 3% low and 37% (76 cases); Tauc gap 13% low and 23% (31 cases, and 1 with no value). Over amorphous materials of all sorts, they were 1% high and 2% for 50 bond lengths, and 1% high and 13% for 53 coordination numbers. No formation energy or thermal conductivity was compared.", "properties": {"density": {"bar": "met", "least_change_taken_as_resolved": "12%"}, "Young's modulus": {"bar": "missed, with an error in a change of 21% (23% among films), against a bar of 11% and 64% for predicting no change", "least_change_taken_as_resolved": "26%"}, "refractive index": {"bar": "missed, with an error in a change of 4.1% among films, against a bar of 3.5% and 19% for predicting no change", "least_change_taken_as_resolved": "7%"}, "dielectric constant κ": {"bar": "missed, with an error in a change of 37% (45% among films), against a bar of 15% and 90% for predicting no change", "least_change_taken_as_resolved": "57%"}, "Tauc gap": {"bar": "missed, with an error in a change of 23%, against a bar of 9% and 39% for predicting no change", "least_change_taken_as_resolved": "26%"}, "mean bond length": {"bar": "missed, with an error in a change of 2.7% among films, against a bar of 2% and 22% for predicting no change", "least_change_taken_as_resolved": "4%"}, "mean coordination number": {"bar": "missed, with an error in a change of 13% (15% among films), against a bar of 10% and 69% for predicting no change", "least_change_taken_as_resolved": "17%"}}}, "density_g_per_cm3": {"mean": 5.008, "standard_error": 0.025, "cells": 6}, "youngs_modulus_gpa": {"mean": 73.661, "standard_error": 4.489, "cells": 6}, "refractive_index": {"mean": 2.191, "standard_error": 0.005, "cells": 4}, "static_dielectric_constant": {"mean": 20.856, "standard_error": 0.978, "cells": 4}, "tauc_gap_ev": {"mean": 3.998, "standard_error": 0.088, "cells": 4}, "mean_coordination": {"mean": 5.189, "standard_error": 0.056, "cells": 6}, "mean_bond_length_angstrom": {"mean": 1.916, "standard_error": 0.005, "cells": 6}, "formation_energy_ev_per_atom": {"mean": -2.705, "standard_error": 0.006, "cells": 6}, "reuss_lower_bound_on_youngs_modulus_gpa": 59.952, "neighbours": {"Nb": {"O": {"number": 5.611, "median_distance_angstrom": 1.951}}, "O": {"Nb": {"number": 0.488, "median_distance_angstrom": 1.951}, "Ti": {"number": 1.019, "median_distance_angstrom": 1.917}, "W": {"number": 0.553, "median_distance_angstrom": 1.836}, "Zn": {"number": 0.321, "median_distance_angstrom": 1.996}}, "Ti": {"O": {"number": 5.41, "median_distance_angstrom": 1.917}}, "W": {"O": {"number": 4.978, "median_distance_angstrom": 1.836}}, "Zn": {"O": {"number": 4.433, "median_distance_angstrom": 1.996}}}, "spectrum": {"note": "Near and below the gap it includes the defect states that so fast a quench leaves.", "photon_energy_ev": [3.0, 3.5, 4.0, 4.5, 5.0, 5.5, 6.0, 6.5, 7.0], "epsilon_2": [0.0, 0.0, 0.045, 1.054, 3.399, 5.307, 5.89, 5.816, 5.394]}, "notes_on_the_results": {"remarks": ["HSE06's highest filled and lowest empty levels at Γ, which may be a defect's, lie 4.14, 4.10, 3.91, 3.80 eV apart in the cells. It puts the six levels on each side of the gap 1.12 eV further apart, on average, than r²SCAN does.", "Tauc's line is fitted to the cells' mean r²SCAN spectrum of independent electrons, raised by that much, where α is 30,000 to 200,000 cm⁻¹. α first reaches 10,000 cm⁻¹ at 4.15 eV and 100,000 cm⁻¹ at 4.55 eV.", "The cells' own indices are 2.185, 2.185, 2.188, 2.207, and those cells' mean density is 5.030 g/cm³."]}, "run_times": ["melt and quench on the learned potential PET-MAD-S 1.6 (with VASP's single points, to correct its pressure), 6 runs (98 to 102 atoms): 6,781 to 11,551 s each on 4 vCPUs (AMD EPYC).", "r²SCAN+rVV10 relaxation in VASP, 6 runs (98 to 102 atoms): 754 to 3,618 s each on 16 vCPUs (AMD EPYC, Intel Xeon).", "r²SCAN response to a field in VASP, 4 runs (98 to 102 atoms): 2,570 to 4,045 s each on 16 vCPUs (AMD EPYC, Intel Xeon).", "r²SCAN+rVV10 force constants in VASP, 4 runs (98 to 102 atoms): 1,115 to 1,502 s each on 16 vCPUs (AMD EPYC, Intel Xeon).", "r²SCAN+rVV10 elastic constants in VASP, 6 runs (98 to 102 atoms): 1,902 to 3,545 s each on 16 vCPUs (AMD EPYC, Intel Xeon).", "HSE06 levels in VASP, 4 runs (98 to 102 atoms): 341 to 551 s each on 16 vCPUs (AMD EPYC, Intel Xeon).", "r²SCAN optical spectrum in VASP, 4 runs (98 to 102 atoms): 688 to 2,369 s each on 16 vCPUs (AMD EPYC, Intel Xeon).", "r²SCAN response to a field in VASP (again, by damped steps, as the Born charges had missed their sum rule) (98 atoms): 3,026 s on 16 vCPUs (Intel Xeon)."]}